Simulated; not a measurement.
{"formula": "V4AlC2P", "space_group": "P-6m2", "property": "surface energy and work function", "of": {"face": "(0 0 0 1)", "terminations": ["V, with C at 1.04 Å beneath it as cut", "Al, with V at 2.13 Å beneath it as cut"]}, "method": {"name": "r²SCAN on a slab", "program": "dft", "known_error": "In our r²SCAN tests, work functions were 0.2 eV too low on average and up to 0.7 (37 faces of 16 crystals), and five elements' mean surface energies within 21% of measurement; compounds' are untested."}, "notes": ["The surface stress is rough: in our test on one face of a metal, it went from 0.8 to 1.9 N/m with the mesh and the thickness.", "The cut breaks 39.1 V–Al (2.74 Å) bonds per nm², for the two new faces together.", "The slab's two sides differ, so its energy and stress are their means, and any pair of numbers is in the order of the terminations.", "The slab is bare and stoichiometric. A learned potential (PET-OMat) chose its cut and starting positions, from which r²SCAN relaxed it, with its middle held. A reconstruction may have been missed, and no other thickness was tried."], "structure": {"cell": {"a": 2.975, "c": 11.959}, "sites": [["V", "2g", 0, 0, 0.3617], ["V", "2h", "1/3", "2/3", 0.1785], ["Al", "1a", 0, 0, 0], ["C", "2i", "2/3", "1/3", 0.2657], ["P", "1d", "1/3", "2/3", 0.5]], "relaxed_in": "r²SCAN", "starting_structure": "a calculated one from the Open Quantum Materials Database", "slab": {"atoms": 8, "thickness_A": 12.0, "surface_cell": {"a": 2.97, "b": 2.97, "gamma": 120.0}}}, "values": {"mean_surface_energy_J_per_m2": 2.4, "work_function_eV": [4.52, 4.25], "mean_tensile_surface_stress_averaged_over_directions_N_per_m": 0.9, "outer_atoms_move_out_from_slab_middle_A": [{"V": -0.05}, {"Al": -0.01}]}, "ground_state": {"method": "r²SCAN", "program": "dft", "energy_above_hull_meV_per_atom": 26, "magnetic_order": "none"}, "run_times": {"this_property": ["The learned potential PET-OMat, first guess at the structure, which DFT may not use (8 atoms): 11 s on 4 vCPUs (AMD EPYC).", "The learned potential PET-OMat, screening and relaxations of candidate slabs, 3 runs (at most 112 atoms): from 27 s (1 face) to 3.2 min (13 faces) on 16 vCPUs (AMD EPYC), summing to 5.1 min.", "r²SCAN relaxation in a fixed cell, 2 runs (cell with vacuum, 5 steps): 90 s (32 atoms, 52 k-points) and 2.3 min (40 atoms, 39 k-points) on 16 vCPUs (Intel Xeon).", "r²SCAN relaxation in a fixed cell (8 atoms, 169 k-points, cell with vacuum, 5 steps): 14 s on 4 vCPUs (Intel Xeon).", "r²SCAN single point, 2 runs (95 k-points, cell with vacuum): 27 s (32 atoms) and 2.6 min (40 atoms) on 16 vCPUs.", "r²SCAN single point, 4 runs (8 atoms): from 23 s (361 k-points, cell with vacuum) to 3.2 min (2,470 k-points) on 4 vCPUs (Intel Xeon), summing to 6.0 min.", "Together these used 3.6 vCPU-hours.", "These runs were for 3 cuts of its faces together."]}}